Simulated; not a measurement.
{"title": "SiH₄(g) → SiH₃* + H*, at two bonded surface atoms (bare Ga and bare As) on GaAs(110)", "sort": "dissociative adsorption", "process": "epitaxy on GaAs from the vapour, or its doping, pretreatment or contamination", "equation": "SiH₄(g) → SiH₃* + H*", "surface": "GaAs(110): unreconstructed, and the face of cleavage rather than the usual one of growth. It is clean. The site is two bonded surface atoms (Ga and As), which are bare. In the equation, * marks a group on the surface.", "molecules": ["silane"], "series": [{"series": "dissociative adsorption, as the face changes (reaction: SiH₄(g) → SiH₃* + H*; crystal: GaAs; cover of the other sites: none)", "what_changes": "the face", "here": "(110), at two bonded surface atoms (bare Ga and bare As)"}, {"series": "dissociative adsorption, as the reaction changes (crystal: GaAs; face: (110); cover of the other sites: none; at two bonded surface atoms (bare Ga and bare As))", "what_changes": "the reaction", "here": "SiH₄(g) → SiH₃* + H*"}, {"series": "dissociative adsorption, as the crystal changes (reaction: SiH₄(g) → SiH₃* + H*; face: (110); cover of the other sites: none; site: two bonded surface atoms)", "what_changes": "the crystal", "here": "GaAs, at two bonded surface atoms (bare Ga and bare As)"}, {"series": "dissociative adsorption, as the site changes (reaction: SiH₄(g) → SiH₃* + H*; crystal: GaAs; face: (110); cover of the other sites: none)", "what_changes": "the site", "here": "at two bonded surface atoms (bare Ga and bare As)"}], "method": {"slab": "The slab has 5 atomic layers, and was built at the bulk's r²SCAN+rVV10 lattice constants. Its lowest layer is held, as is the underside's ending of H. The top's reconstruction and cover were chosen, and weren't tested against others. For this record DFT relaxed all but the 24 held atoms of the slab's 72 (Ga₃₀As₃₀H₁₂), in a periodic cell of 11.98 by 11.30 Å at 90° (1.35 nm²) that is 25 Å high.", "dft": "Plane-wave PAW DFT in our DFT code, with a cutoff of 510 eV (around which the plane waves fade out), a 2×2 mesh of k-points shifted from Γ by 0.5 and 0.5 of a step, Gaussian smearing of 0.02 eV and a dipole correction. Each gas is one molecule in a box, at the same cutoff. Structures were converged on r²SCAN+rVV10's own forces, to 0.03 eV/Å unless a doubt says otherwise, by our optimiser, in which a learned potential only chooses the next point. Each energy is then a single point with a search for lower electronic states, magnetic ones included. The values in HSE06-D3(BJ), rev-vdW-DF2, RPBE and ωB97M-V are such single points on r²SCAN+rVV10's structures, and not those methods' own minima or saddles. RPBE has no dispersion term, so can put a state that dispersion binds, as it does a large adsorbed molecule, far too high. The values on a finer k-mesh are single points on the same structures. VASP 6.6.1 repeated r²SCAN+rVV10's single points, with its own PAW datasets and a cutoff of 600 eV.", "search": "Paths were searched with the potential PET-MAD (PET-MAD-S 1.6, learned from r²SCAN without spin), with D3(BJ) added. From 2 choices of reacting atoms it relaxed 104 poses with the bonds half made, tried to climb from 18 of them to saddles, and drove the bonds from 10 other starts, and found 21 paths, repeats included. The choices were of these sorts: SiH₃ goes to the Ga atom and H to the As atom; SiH₃ goes to the As atom and H to the Ga atom. 3 of the lowest paths were then tried in DFT. The record gives one that runs downhill from the gas if there is one, and otherwise the lowest, preferring those without side reactions. Each saddle has a negative curvature in DFT, and was followed down on both sides. A lower path, or another reaction altogether, may exist. Any barrier between the gas and the path's start wasn't searched for in DFT.", "zero_point_terms": "They are harmonic, from the vibrations of 11 atoms at and around the reacting bonds, with all the others held. Each is for r²SCAN+rVV10's own states, and needn't suit a method whose value is between others.", "warnings": "The optimiser's points go through the program's interface for dynamics, which can warn of a trajectory's energy whenever the search jumps to an unrelated structure. A real change of electronic state at a given structure shows against its single point, and is then listed as a doubt."}, "known_errors": ["This sort of step missed our check against measurements. Against 3 measured activation energies of hydrides' and HCl's sticking on Si(001) and Ge(001), with zero-point terms added and the lowest of our mechanisms for each, r²SCAN+rVV10 was off by 0.33 eV on average (98% of their mean size), and too low in each. On the same structures the error was 0.26 eV (77%) in HSE06-D3(BJ), 0.21 eV (62%) in rev-vdW-DF2, 0.19 eV (57%) in RPBE. An apparent activation energy of sticking is only a rough measure of the saddle's energy from the gas.", "In 94 random steps of this kind, a second search with two to four times the tries found a path more than 0.1 eV lower, or one with no barrier, in 6, where barriers averaged 1.0 eV. Six slower ones hadn't ended, and neither search can find a mechanism that wasn't among its routes.", "On our structures, mostly of non-metals, VASP's single points repeated 133 of r²SCAN+rVV10's barriers to 0.008 eV on average (1% of their mean size), and 159 reaction energies to 0.012 eV (1%). A finer k-mesh moved such values by under 0.01 eV on average (under 1%), and by 0.17 eV at most.", "Energies are electronic ones, extrapolated to no smearing, with no zero-point, thermal or entropy terms and no spin–orbit coupling. They hold for this slab and coverage, and the slab's size wasn't varied for this case."], "doubts": ["Some of these results are doubtful; see the notes after them."], "reacting_bonds": {"site_and_mechanism": "SiH₃ goes to the As atom and H to the Ga atom", "bonds_to_form": ["Si73–As2", "H74–Ga5"], "bonds_to_break": ["Si73–H74"]}, "outcome": "One saddle was found on the path.", "values": [{"quantity": "barrier", "definition": "The energy of the saddle less that of the path's start.", "eV": {"r²SCAN+rVV10": 1.18, "HSE06-D3(BJ)": 1.21, "rev-vdW-DF2": 1.22, "RPBE": 1.19, "ωB97M-V": 1.4, "r²SCAN+rVV10 on a finer k-mesh": 1.18, "r²SCAN+rVV10 in VASP": 1.19}, "agreement": "The slab's 4 methods with dispersion span 0.22 eV, or 19% of r²SCAN+rVV10's value.", "zero_point_term_to_add_eV": {"r²SCAN+rVV10": -0.03}}, {"quantity": "saddle's energy from the gas", "definition": "The energy of the saddle less that of the reactants apart. It's negative where the saddle lies below the gas's level.", "eV": {"r²SCAN+rVV10": 0.83, "HSE06-D3(BJ)": 0.74, "rev-vdW-DF2": 0.93, "RPBE": 1.33, "ωB97M-V": 1.02, "r²SCAN+rVV10 on a finer k-mesh": 0.83, "r²SCAN+rVV10 in VASP": 0.83}, "agreement": "The slab's 4 methods with dispersion agree on the sign, and span 0.28 eV, or 34% of r²SCAN+rVV10's value. RPBE, without dispersion, has the same sign as r²SCAN+rVV10.", "zero_point_term_to_add_eV": {"r²SCAN+rVV10": 0.01}}, {"quantity": "reverse barrier", "definition": "The energy of the saddle less that of the path's end.", "eV": {"r²SCAN+rVV10": 1.51, "HSE06-D3(BJ)": 1.58, "rev-vdW-DF2": 1.43, "RPBE": 1.29, "ωB97M-V": 1.74, "r²SCAN+rVV10 on a finer k-mesh": 1.51, "r²SCAN+rVV10 in VASP": 1.53}, "agreement": "The slab's 4 methods with dispersion span 0.31 eV, or 21% of r²SCAN+rVV10's value.", "zero_point_term_to_add_eV": {"r²SCAN+rVV10": -0.01}}, {"quantity": "largest rise", "definition": "Each method's own largest rise from one state to a later one, between the reactants and the products, among the states that it calculated. In r²SCAN+rVV10 it's from the path's start to the saddle.", "eV": {"r²SCAN+rVV10": 1.18, "HSE06-D3(BJ)": 1.21, "rev-vdW-DF2": 1.22, "RPBE": 1.33, "ωB97M-V": 1.4, "r²SCAN+rVV10 on a finer k-mesh": 1.18, "r²SCAN+rVV10 in VASP": 1.19}, "agreement": "The slab's 4 methods with dispersion span 0.22 eV, or 19% of r²SCAN+rVV10's value.", "zero_point_term_to_add_eV": {"r²SCAN+rVV10": -0.03}}, {"quantity": "adsorption energy", "definition": "The energy of the path's start less that of the reactants apart. It's negative where the gas binds, before it reacts. Only places near the reacting sites were searched.", "eV": {"r²SCAN+rVV10": -0.35, "HSE06-D3(BJ)": -0.47, "rev-vdW-DF2": -0.29, "RPBE": 0.14, "ωB97M-V": -0.39, "r²SCAN+rVV10 on a finer k-mesh": -0.35, "r²SCAN+rVV10 in VASP": -0.36}, "agreement": "The slab's 4 methods with dispersion agree on the sign, and span 0.18 eV, or 51% of r²SCAN+rVV10's value. RPBE, without dispersion, has the opposite sign to r²SCAN+rVV10.", "zero_point_term_to_add_eV": {"r²SCAN+rVV10": 0.04}}, {"quantity": "reaction energy", "definition": "The energy of the path's end less that of the reactants apart. It's negative where the step releases energy. The product is the minimum in which this path ends, and may not be the lowest.", "eV": {"r²SCAN+rVV10": -0.68, "HSE06-D3(BJ)": -0.84, "rev-vdW-DF2": -0.5, "RPBE": 0.04, "ωB97M-V": -0.72, "r²SCAN+rVV10 on a finer k-mesh": -0.68, "r²SCAN+rVV10 in VASP": -0.7}, "agreement": "The slab's 4 methods with dispersion agree on the sign, and span 0.34 eV, or 50% of r²SCAN+rVV10's value. RPBE, without dispersion, has the opposite sign to r²SCAN+rVV10.", "zero_point_term_to_add_eV": {"r²SCAN+rVV10": 0.02}}], "rate_constants": {"about": "log₁₀ of rates in s⁻¹ over one saddle at one site, by harmonic transition-state theory. Each takes its method's energies, and r²SCAN+rVV10's quantum vibrations of the atoms that the zero-point terms cover, with those under 50 cm⁻¹ raised to that. The spread is that of the methods with dispersion. It isn't the whole error, since tunnelling, other paths, anharmonic motion and the other atoms' entropy are left out. None is given where a barrier is too low for the theory, or from a molecule that the method binds by under 3kT. They haven't been checked against measurements, and aren't rates of growth or etching.", "tables": [{"of": "From the gas over the saddle. It's for a free site and an ideal gas at 1 Torr, and holds while adsorbed molecules mostly desorb again. None is given where they would mostly fill the site.", "rates": [{"celsius": 400, "log10_per_second": {"r²SCAN+rVV10": -3.3, "HSE06-D3(BJ)": -2.6, "rev-vdW-DF2": -4.1, "RPBE": -7.0, "ωB97M-V": -4.7}, "spread_in_decades": 2.1}, {"celsius": 550, "log10_per_second": {"r²SCAN+rVV10": -2.0, "HSE06-D3(BJ)": -1.5, "rev-vdW-DF2": -2.7, "RPBE": -5.1, "ωB97M-V": -3.2}, "spread_in_decades": 1.7}, {"celsius": 700, "log10_per_second": {"r²SCAN+rVV10": -1.2, "HSE06-D3(BJ)": -0.7, "rev-vdW-DF2": -1.7, "RPBE": -3.7, "ωB97M-V": -2.1}, "spread_in_decades": 1.4}]}, {"of": "From the path's start over the saddle. The molecule can desorb instead, so this doesn't rank gases by how readily they react.", "rates": [{"celsius": 400, "log10_per_second": {"r²SCAN+rVV10": 3.5, "HSE06-D3(BJ)": 3.4, "rev-vdW-DF2": 3.3, "RPBE": null, "ωB97M-V": 1.9}, "spread_in_decades": 1.6}, {"celsius": 550, "log10_per_second": {"r²SCAN+rVV10": 5.1, "HSE06-D3(BJ)": 5.0, "rev-vdW-DF2": 4.9, "RPBE": null, "ωB97M-V": 3.8}, "spread_in_decades": 1.3}, {"celsius": 700, "log10_per_second": {"r²SCAN+rVV10": 6.2, "HSE06-D3(BJ)": 6.1, "rev-vdW-DF2": null, "RPBE": null, "ωB97M-V": 5.1}}]}, {"of": "Backwards from the path's end over the saddle.", "rates": [{"celsius": 400, "log10_per_second": {"r²SCAN+rVV10": 1.8, "HSE06-D3(BJ)": 1.3, "rev-vdW-DF2": 2.4, "RPBE": 3.4, "ωB97M-V": 0.1}, "spread_in_decades": 2.3}, {"celsius": 550, "log10_per_second": {"r²SCAN+rVV10": 3.9, "HSE06-D3(BJ)": 3.4, "rev-vdW-DF2": 4.4, "RPBE": 5.2, "ωB97M-V": 2.5}, "spread_in_decades": 1.9}, {"celsius": 700, "log10_per_second": {"r²SCAN+rVV10": 5.3, "HSE06-D3(BJ)": 4.9, "rev-vdW-DF2": 5.7, "RPBE": 6.4, "ωB97M-V": 4.1}, "spread_in_decades": 1.6}]}]}, "states": {"about": "All of these are r²SCAN+rVV10's, unless a key names another method. An atom's number is its place in the cell, and a bonded neighbour is any atom within about 1.3 times the sum of the covalent radii, which at a saddle can be a mere contact. Energies count from the surface before the step, with any arriving gas far away. An imaginary wavenumber is from DFT's curvature along a direction that the optimiser's model gave, so its size is a lower limit. Stiff vibrations are the harmonic ones above 1300 cm⁻¹, of the atoms around the reacting bonds alone. A slab's gap and edges are those of the whole thin slab at its k-points, surface states and underside included, so they aren't the material's own. Those points omit Γ, so they can overstate even the slab's gap, and serve only to compare states. Where a molecule has no bound empty level, its LUMO is a state of its box. The dipole is the whole cell's, and is positive where its positive end is on top.", "in_order": [{"state": "the surface before the step", "is": "a minimum", "bonded_neighbours_Å": {"As2": "Ga5 2.42, Ga4 2.42, Ga14 2.47", "Ga5": "As17 2.41, As2 2.42, As3 2.42"}, "bader_charges_e": {"As2": -0.63, "Ga5": 0.68}, "gap_eV": {"r²SCAN+rVV10": 1.73, "HSE06-D3(BJ)": 2.11}, "band_edges_from_the_vacuum_eV": {"r²SCAN+rVV10": {"highest_filled": -5.48, "lowest_empty": -3.75}, "HSE06-D3(BJ)": {"highest_filled": -5.66, "lowest_empty": -3.54}}, "dipole_e_Å": -0.12}, {"state": "the arriving gas", "is": "a molecule of SiH₄", "lengths_Å": {"Si73–H74": 1.48}, "stiff_vibrations_per_cm": [2237, 2242, 2243, 2244], "bonded_neighbours_Å": {"Si73": "H76 1.48, H75 1.48, H74 1.48, H77 1.48", "H74": "Si73 1.48"}, "bader_charges_e": {"Si73": 2.77, "H74": -0.69}, "homo_lumo_gap_eV": {"r²SCAN+rVV10": 8.81, "HSE06-D3(BJ)": 9.0}}, {"state": "the path's start", "is": "a minimum", "energy_eV": -0.35, "lengths_Å": {"Si73–As2": 3.85, "H74–Ga5": 2.1, "Si73–H74": 1.51}, "stiff_vibrations_per_cm": [2058, 2237, 2253, 2264], "bonded_neighbours_Å": {"As2": "Ga4 2.41, Ga5 2.43, Ga14 2.46", "Ga5": "As17 2.42, As3 2.43, As2 2.43", "Si73": "H77 1.48, H76 1.48, H75 1.48, H74 1.51", "H74": "Si73 1.51"}, "bader_charges_e": {"As2": -0.64, "Ga5": 0.71, "Si73": 2.75, "H74": -0.7, "sum over the atoms from the gas": 0.01}, "gap_eV": {"r²SCAN+rVV10": 1.77, "HSE06-D3(BJ)": 2.15}, "dipole_e_Å": 0.07}, {"state": "the saddle", "is": "a saddle", "energy_eV": 0.83, "lengths_Å": {"Si73–As2": 2.67, "H74–Ga5": 1.68, "Si73–H74": 1.75}, "angles_deg": {"H74–Si73–As2": 80, "Si73–H74–Ga5": 120}, "imaginary_wavenumber_per_cm": 232, "stiff_vibrations_per_cm": [1623, 2128, 2185, 2225], "bonded_neighbours_Å": {"As2": "Ga4 2.42, Ga5 2.47, Ga14 2.48, Si73 2.67", "Ga5": "H74 1.68, As17 2.42, As3 2.44, As2 2.47, Si73 2.96", "Si73": "H75 1.48, H76 1.49, H77 1.49, H74 1.75, As2 2.67, Ga5 2.96", "H74": "Ga5 1.68, Si73 1.75"}, "bader_charges_e": {"As2": -0.82, "Ga5": 0.79, "Si73": 2.56, "H74": -0.56, "sum over the atoms from the gas": -0.03}, "gap_eV": {"r²SCAN+rVV10": 1.76, "HSE06-D3(BJ)": 2.15}, "dipole_e_Å": -0.08}, {"state": "the path's end", "is": "a minimum", "energy_eV": -0.68, "lengths_Å": {"Si73–As2": 2.34, "H74–Ga5": 1.55, "Si73–H74": 4.42}, "stiff_vibrations_per_cm": [1940, 2176, 2191, 2236], "bonded_neighbours_Å": {"As2": "Si73 2.34, Ga4 2.44, Ga14 2.47, Ga5 2.56", "Ga5": "H74 1.55, As3 2.44, As17 2.45, As2 2.56", "Si73": "H76 1.48, H75 1.49, H77 1.49, As2 2.34", "H74": "Ga5 1.55"}, "bader_charges_e": {"As2": -1.01, "Ga5": 0.86, "Si73": 2.53, "H74": -0.35, "sum over the atoms from the gas": 0.13}, "gap_eV": {"r²SCAN+rVV10": 1.81, "HSE06-D3(BJ)": 2.2}, "dipole_e_Å": -0.05}]}, "structures": {"about": "Positions in Å of the reacting groups and the atoms that hold them, with the vacuum along +z. The slab is periodic in its plane, so two bonded atoms may be printed a cell apart. The minima and saddles are r²SCAN+rVV10's.", "the path's start": "As2 3.99 1.15 15.48; As3 7.98 1.16 15.50; Ga4 1.99 2.34 14.83; Ga5 5.98 2.41 14.89; Ga14 3.99 -0.05 13.34; As17 5.99 4.17 13.23; Si73 5.31 3.95 17.76; H74 5.93 3.89 16.38; H75 5.81 2.78 18.50; H76 5.76 5.22 18.37; H77 3.84 3.90 17.61", "the saddle": "As2 3.99 1.17 15.36; As3 7.98 1.14 15.50; Ga4 1.95 2.36 14.81; Ga5 6.03 2.52 15.01; Ga14 4.00 -0.14 13.25; As17 5.99 4.18 13.25; Si73 4.53 2.58 17.56; H74 5.70 3.28 16.48; H75 5.66 2.12 18.39; H76 4.13 4.00 17.73; H77 3.34 1.82 18.07", "the path's end": "As2 4.03 1.40 15.15; As3 7.97 1.13 15.52; Ga4 1.83 2.39 14.81; Ga5 6.18 2.78 15.34; Ga14 4.00 -0.10 13.20; As17 6.00 4.12 13.29; Si73 3.83 -0.20 16.85; H74 5.97 3.66 16.61; H75 5.03 -1.07 16.80; H76 3.73 0.45 18.18; H77 2.62 -1.04 16.61"}, "notes_on_the_results": {"doubts": ["Another proposed path, which might be lower, came to nothing in DFT. A fragment took another site first."]}, "run_times": ["relaxations with the learned potential PET-MAD and D3(BJ) (72 atoms): 32 s on 8 vCPUs (AMD EPYC).", "search for the step's paths with the learned potential PET-MAD and D3(BJ) (77 atoms): 1,237 s on 16 vCPUs (AMD EPYC).", "r²SCAN+rVV10 relaxation in our DFT code, with the learned potential PET-MAD choosing the steps, 2 runs (72 to 77 atoms): 54 to 214 s each on 16 vCPUs (AMD EPYC, Intel Xeon).", "r²SCAN+rVV10 single point in our DFT code, with a search for lower electronic states, 5 runs (72 to 77 atoms): 107 to 309 s each on 16 vCPUs (AMD EPYC, Intel Xeon).", "r²SCAN+rVV10 relaxation of a molecule in our DFT code, with the learned potential PET-MAD choosing the steps (5 atoms): 19 s on 8 vCPUs (AMD EPYC).", "r²SCAN+rVV10 single point of a molecule in our DFT code, with a search for lower electronic states, 2 runs (5 atoms): 20 to 27 s each on 8 vCPUs (AMD EPYC).", "r²SCAN+rVV10 search for saddles and their ends in our DFT code, with the learned potential PET-MAD choosing the steps (77 atoms): 2,078 s on 16 vCPUs (AMD EPYC).", "rev-vdW-DF2 single point of a molecule in our DFT code, with a search for lower electronic states (5 atoms): 10 s on 8 vCPUs (AMD EPYC).", "RPBE single point of a molecule in our DFT code, with a search for lower electronic states (5 atoms): 6 s on 8 vCPUs (AMD EPYC).", "HSE06-D3(BJ) single point of a molecule in our DFT code, with a search for lower electronic states (5 atoms): 15 s on 8 vCPUs (AMD EPYC).", "ωB97M-V single point of a molecule in our DFT code, with a search for lower electronic states (5 atoms): 37 s on 8 vCPUs (AMD EPYC).", "rev-vdW-DF2 single point in our DFT code, with a search for lower electronic states (72 atoms): 115 s on 16 vCPUs (Intel Xeon).", "RPBE single point in our DFT code, with a search for lower electronic states (72 atoms): 56 s on 16 vCPUs (AMD EPYC).", "HSE06-D3(BJ) single point in our DFT code, with a search for lower electronic states (72 atoms): 862 s on 16 vCPUs (Intel Xeon).", "ωB97M-V single point in our DFT code, with a search for lower electronic states (72 atoms): 2,926 s on 16 vCPUs (AMD EPYC).", "r²SCAN+rVV10 single point in our DFT code, with a search for lower electronic states (72 atoms): 224 s on 32 vCPUs (Intel Xeon).", "rev-vdW-DF2 single points on 3 structures in our DFT code, with a search for lower electronic states (77 atoms): 483 s on 16 vCPUs (Intel Xeon).", "RPBE single points on 3 structures in our DFT code, with a search for lower electronic states (77 atoms): 608 s on 16 vCPUs (Intel Xeon).", "HSE06-D3(BJ) single points on 3 structures in our DFT code, with a search for lower electronic states (77 atoms): 96 s on one H100.", "ωB97M-V single points on 3 structures in our DFT code, with a search for lower electronic states (77 atoms): 171 s on one H100.", "r²SCAN+rVV10 single points on 3 structures in our DFT code, with a search for lower electronic states (77 atoms): 1,484 s on 32 vCPUs (Intel Xeon).", "r²SCAN+rVV10 force constants by finite differences in our DFT code, 4 runs (72 to 77 atoms): 800 to 2,364 s each on 16 vCPUs (Intel Xeon).", "r²SCAN+rVV10 force constants by finite differences in our DFT code (5 atoms): 48 s on 8 vCPUs (AMD EPYC)."]}